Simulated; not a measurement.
{"material": "amorphous SiO₂/largely crystalline HfO₂ with an oxide layer of 50% Ge and 50% Li, at 3.6×10¹⁴ cations/cm²", "family": "thinner and thicker dipole layers between amorphous silica and largely crystalline hafnia", "design": {"dopant": "Li", "codopant": "Ge", "share": 50, "cations": 4}, "added_cations_1e14_per_cm2": {"Ge": 1.81, "Li": 1.81}, "method": "Learned potentials made this structure. NEP89 quenched the two films, and PET-MAD relaxed them, and then, with every mass set to 25 u, melted the middle of the stack at 5000 K, held it at 3200 K for 4.5 ps, cooled it to 1400 K in 9 ps and then to 100 K, and relaxed it. r²SCAN at 500 eV (PAW, Γ point, dipole correction) then relaxed it for up to 12 steps, towards 0.12 eV/Å. Atoms tagged 0 stayed where the potentials put them, and those tagged 2 moved as one body. The undoped stacks' and crystalline oxides' values were calculated beforehand in the DFT code, with the same PAW files. A threshold shift is the vacuum step of a blank, which is the same stack with a layer of HfO₂, less this stack's. The blank's layer has as many cations as this one. What HSE06 adds to the blank is taken from a blank with eight. No cell was tested for whether bonds still join the silica to the hafnia.", "check_against_measurements": "At this dose the method failed its check. With La, Al and Y, mean shifts from the blank were 0.165 V off, where predicting no shift gives 0.166, though the three came out in the measured order. From the stack with no layer, which wasn't the check's zero, they were 0.05 V off. The measured values were interpolated or scaled from other doses, and the other elements and quantities are unchecked at this one. No measured shift was compared for Ge. No measured shift was compared for Li.", "limits": "There is no silicon channel, gate metal or fixed charge, and the layer was put at the interface by hand. The potentials have no explicit long-range electrostatics. PET-MAD's energies favour large dipoles more than r²SCAN's do, so it probably exaggerates differences between layers. The slab's free faces can set its gap. The melt's height is fixed by an assumed volume for each oxide, which the added thickness mostly repeats.", "note": "This is one small glass. Its step scatters from glass to glass by 0.6 to 1.2 V, depending on the layer, so only the mean of many is a prediction. A state's shares are as the DFT code divides it among the atoms, and another division would give other shares.", "zero_of_the_shifts": "The blank only adds HfO₂ to HfO₂, which should shift nothing, yet its vacuum step lies 0.21 ± 0.05 V from that of the stack with no layer, for an unknown cause. So the zero of these shifts is unsure by about that much, and those from the blank were mostly more negative than the measured ones.", "threshold_shift_of_all_cells_V": {"mean": -0.476, "standard_error": 0.076, "cells": 126, "mean_from_the_stack_with_no_layer": -0.257}, "r2SCAN": {"vacuum_step_hafnia_less_silica_eV": -1.366, "slab_gap_eV": 4.499, "highest_filled_state_shares": {"O": 0.95, "Si": 0.0, "Hf": 0.05, "Li": 0.0, "Ge": 0.0}, "lowest_empty_state_shares": {"O": 0.47, "Si": 0.03, "Hf": 0.42, "Li": 0.01, "Ge": 0.07}, "threshold_shift_V": 0.702, "largest_force_left_eV_per_angstrom": 0.146, "dopants": {"Ge": {"effective_coordination_number": 3.97, "oxygen_bond_angstrom": 1.754, "share_of_its_oxygens_on_Si": 0.43, "share_of_its_oxygens_on_Hf": 0.43}, "Li": {"effective_coordination_number": 2.89, "oxygen_bond_angstrom": 1.955, "share_of_its_oxygens_on_Si": 0.17, "share_of_its_oxygens_on_Hf": 1.0}}, "Si_O_Si_bridges": 45, "oxygens_on_one_Si": 6, "O_O_bonds": 0}, "structure_from_the_learned_potentials": {"cell_angstrom": [10.5, 10.5, 27.0], "elements": "O Si Si O Si Si O O O O O O O O Si Si O Si O O Si O Si O O O O O O O O O Si Si Si Si O Si O O O O O O O O O Si Si Si O O Si O Si Si Si O O Si O Si O O O O O O O O Si O O O O Hf O Hf Hf O O Hf O O Hf O O O O O O O O O Hf O O O O Hf Hf O Hf Hf Hf O O Hf O Hf O O Hf Hf Hf O Hf O Hf Hf O Hf O O O O O O O O O O O O Hf O O Hf O O Hf Hf O O Li Li O O O Ge Ge O O", "tags": "001111010100100111101010100001111000001110011111100001000101111000001001212112212111211222221112121212211222212222211212111111122121111222211212111111111", "positions_angstrom": [[3.792, 8.636, 7.526], [7.759, 6.128, 5.793], [9.787, 1.217, 9.357], [5.905, 8.285, 12.457], [0.146, 8.717, 8.887], [2.343, 9.562, 10.894], [2.529, 9.743, 5.597], [4.113, 4.86, 9.701], [0.84, 8.974, 7.4], [9.728, 7.356, 8.89], [9.82, 1.981, 7.929], [0.315, 0.647, 5.909], [1.189, 8.66, 10.161], [5.934, 2.507, 5.503], [5.158, 8.145, 8.267], [7.394, 0.624, 11.162], [7.935, 3.737, 11.737], [3.214, 1.048, 8.937], [1.67, 3.978, 15.11], [5.305, 6.587, 7.885], [1.706, 1.923, 11.205], [7.894, 6.068, 7.404], [5.046, 5.033, 11.046], [7.062, 10.428, 5.457], [6.56, 3.061, 9.525], [6.581, 5.103, 5.345], [7.075, 1.338, 7.655], [5.059, 8.904, 5.22], [7.426, 7.683, 5.384], [5.127, 8.174, 9.888], [3.329, 8.654, 11.798], [6.186, 0.488, 10.077], [7.504, 4.202, 10.25], [0.003, 4.905, 5.932], [1.467, 10.311, 6.682], [2.9, 5.617, 5.726], [6.392, 8.9, 7.525], [5.436, 4.038, 5.81], [8.573, 6.258, 15.314], [4.415, 6.316, 11.789], [8.49, 1.433, 10.289], [0.161, 3.307, 5.779], [8.515, 2.015, 5.606], [6.496, 5.464, 10.432], [1.822, 0.362, 11.757], [0.4, 1.923, 10.274], [2.905, 2.153, 10.102], [6.802, 3.097, 12.726], [6.099, 1.616, 8.895], [7.073, 1.446, 6.036], [10.377, 5.223, 7.531], [4.625, 1.343, 8.234], [3.629, 8.592, 5.89], [8.802, 4.779, 9.504], [6.535, 8.962, 5.886], [9.963, 1.967, 6.309], [4.356, 5.309, 8.15], [1.705, 3.095, 12.336], [9.2, 5.596, 5.211], [0.877, 3.624, 13.685], [3.264, 10.142, 9.709], [4.711, 7.88, 11.445], [9.838, 10.109, 9.128], [1.372, 5.433, 5.258], [4.016, 4.548, 5.139], [2.956, 5.472, 7.352], [5.168, 4.098, 7.426], [2.117, 0.875, 7.755], [7.154, 3.334, 14.27], [3.246, 7.139, 5.318], [9.157, 5.873, 8.384], [6.82, 1.49, 12.413], [4.204, 7.454, 21.861], [10.428, 4.909, 13.292], [0.707, 10.269, 21.816], [5.998, 0.036, 17.75], [4.187, 9.171, 18.241], [0.706, 3.649, 20.326], [4.207, 8.9, 20.339], [9.37, 3.788, 16.292], [5.958, 5.064, 19.844], [2.374, 5.361, 17.762], [7.791, 6.462, 17.778], [5.864, 6.676, 16.074], [4.205, 3.648, 20.328], [7.676, 1.216, 17.966], [9.205, 1.201, 16.029], [5.958, 10.314, 19.854], [0.705, 5.014, 21.801], [7.704, 10.268, 21.816], [7.708, 5.015, 21.801], [2.456, 5.063, 19.845], [7.665, 3.908, 18.176], [7.84, 8.943, 14.408], [2.412, 0.113, 17.742], [7.703, 2.21, 21.857], [8.078, 9.753, 11.692], [7.703, 7.455, 21.86], [5.866, 9.154, 16.279], [5.955, 6.31, 21.431], [7.605, 7.985, 16.258], [4.204, 2.208, 21.859], [0.706, 8.902, 20.341], [0.52, 2.51, 16.174], [7.626, 2.61, 16.378], [2.457, 2.534, 20.044], [9.456, 7.788, 20.05], [7.706, 8.902, 20.34], [9.455, 10.314, 19.86], [6.007, 5.393, 17.747], [5.955, 7.787, 20.048], [2.455, 10.315, 19.857], [9.455, 6.309, 21.431], [9.454, 1.067, 21.44], [2.455, 6.31, 21.431], [0.813, 9.17, 18.19], [9.39, 5.184, 17.706], [0.706, 2.211, 21.856], [9.409, 10.48, 17.726], [5.955, 1.063, 21.438], [0.409, 7.478, 14.467], [0.923, 7.996, 16.317], [2.57, 9.248, 16.208], [4.25, 1.188, 18.089], [0.831, 3.947, 18.052], [5.875, 3.964, 16.36], [5.902, 1.403, 16.139], [9.455, 2.535, 20.046], [4.21, 10.266, 21.813], [0.11, 2.291, 14.204], [4.207, 5.014, 21.802], [4.252, 6.454, 18.116], [0.491, 6.453, 17.587], [0.613, 1.147, 17.781], [4.237, 7.892, 16.668], [9.456, 5.063, 19.844], [5.954, 2.535, 20.045], [7.704, 3.65, 20.327], [2.456, 7.789, 20.049], [3.904, 3.921, 18.039], [4.295, 2.515, 16.626], [2.456, 1.065, 21.439], [7.667, 9.152, 18.13], [0.706, 7.455, 21.86], [6.761, 5.146, 14.889], [9.14, 10.356, 14.665], [8.637, 7.013, 12.58], [9.532, 8.962, 16.348], [5.376, 3.838, 12.151], [7.616, 8.443, 12.77], [9.672, 6.379, 13.905], [2.615, 6.678, 16.227], [2.529, 1.667, 16.241]]}, "structure_after_r2SCAN": {"cell_angstrom": [10.5, 10.5, 27.0], "elements": "O Si Si O Si Si O O O O O O O O Si Si O Si O O Si O Si O O O O O O O O O Si Si Si Si O Si O O O O O O O O O Si Si Si O O Si O Si Si Si O O Si O Si O O O O O O O O Si O O O O Hf O Hf Hf O O Hf O O Hf O O O O O O O O O Hf O O O O Hf Hf O Hf Hf Hf O O Hf O Hf O O Hf Hf Hf O Hf O Hf Hf O Hf O O O O O O O O O O O O Hf O O Hf O O Hf Hf O O Li Li O O O Ge Ge O O", "tags": "001111010100100111101010100001111000001110011111100001000101111000001001212112212111211222221112121212211222212222211212111111122121111222211212111111111", "positions_angstrom": [[3.792, 8.636, 7.526], [7.759, 6.128, 5.793], [9.767, 1.215, 9.35], [5.687, 8.333, 12.353], [0.102, 8.731, 8.858], [2.262, 9.582, 10.884], [2.529, 9.743, 5.597], [4.035, 4.844, 9.668], [0.84, 8.974, 7.4], [9.7, 7.365, 8.876], [9.82, 1.981, 7.929], [0.315, 0.647, 5.909], [1.111, 8.703, 10.142], [5.934, 2.507, 5.503], [5.158, 8.145, 8.267], [7.362, 0.528, 11.075], [7.843, 3.693, 11.698], [3.209, 1.049, 8.939], [1.581, 3.922, 15.149], [5.305, 6.587, 7.885], [1.687, 1.942, 11.206], [7.894, 6.068, 7.404], [4.957, 4.994, 10.995], [7.062, 10.428, 5.457], [6.528, 3.049, 9.509], [6.581, 5.103, 5.345], [7.075, 1.338, 7.655], [5.059, 8.904, 5.22], [7.426, 7.683, 5.384], [5.01, 8.124, 9.87], [3.148, 8.566, 11.77], [6.166, 0.42, 9.991], [7.453, 4.21, 10.221], [0.003, 4.905, 5.932], [1.467, 10.311, 6.682], [2.9, 5.617, 5.726], [6.392, 8.9, 7.525], [5.436, 4.038, 5.81], [8.462, 6.222, 15.229], [4.32, 6.249, 11.784], [8.464, 1.398, 10.279], [0.161, 3.307, 5.779], [8.515, 2.015, 5.606], [6.413, 5.445, 10.418], [1.801, 0.387, 11.763], [0.368, 1.92, 10.288], [2.878, 2.162, 10.092], [6.665, 2.994, 12.571], [6.09, 1.606, 8.874], [7.073, 1.446, 6.036], [10.377, 5.223, 7.531], [4.625, 1.343, 8.234], [3.629, 8.592, 5.89], [8.764, 4.802, 9.516], [6.535, 8.962, 5.886], [9.963, 1.967, 6.309], [4.356, 5.309, 8.15], [1.729, 3.117, 12.347], [9.2, 5.596, 5.211], [0.809, 3.656, 13.64], [3.238, 10.151, 9.733], [4.526, 7.822, 11.39], [9.786, 10.117, 9.073], [1.372, 5.433, 5.258], [4.016, 4.548, 5.139], [2.956, 5.472, 7.352], [5.168, 4.098, 7.426], [2.117, 0.875, 7.755], [6.825, 3.285, 14.111], [3.246, 7.139, 5.318], [9.157, 5.873, 8.384], [6.748, 1.39, 12.309], [3.598, 7.318, 21.432], [10.443, 4.988, 13.244], [0.1, 10.132, 21.387], [5.382, -0.08, 17.318], [3.607, 9.018, 17.803], [0.1, 3.512, 19.897], [3.6, 8.764, 19.91], [8.825, 3.655, 15.956], [5.352, 4.927, 19.416], [1.812, 5.147, 17.2], [7.162, 6.337, 17.429], [5.348, 6.529, 15.61], [3.599, 3.511, 19.899], [7.084, 1.062, 17.563], [8.715, 1.118, 15.666], [5.352, 10.177, 19.426], [0.099, 4.878, 21.372], [7.098, 10.131, 21.387], [7.102, 4.879, 21.372], [1.85, 4.926, 19.416], [7.027, 3.791, 17.723], [7.493, 8.794, 14.176], [1.854, -0.05, 17.35], [7.097, 2.074, 21.428], [8.007, 9.622, 11.55], [7.097, 7.318, 21.431], [5.308, 9.021, 15.859], [5.349, 6.174, 21.002], [7.062, 7.86, 15.963], [3.598, 2.072, 21.43], [0.1, 8.766, 19.912], [-0.042, 2.373, 16.004], [7.062, 2.506, 16.034], [1.85, 2.397, 19.615], [8.85, 7.651, 19.621], [7.1, 8.765, 19.911], [8.848, 10.178, 19.431], [5.394, 5.236, 17.313], [5.349, 7.651, 19.619], [1.849, 10.178, 19.428], [8.849, 6.172, 21.002], [8.848, 0.93, 21.011], [1.849, 6.173, 21.002], [0.274, 9.017, 17.797], [8.811, 5.142, 17.244], [0.1, 2.074, 21.427], [8.817, 10.379, 17.363], [5.349, 0.926, 21.009], [-0.058, 7.708, 14.032], [0.378, 7.887, 15.991], [2.006, 9.116, 15.806], [3.652, 1.05, 17.666], [0.241, 3.771, 17.659], [5.164, 3.854, 15.896], [5.299, 1.318, 15.747], [8.849, 2.399, 19.617], [3.604, 10.13, 21.384], [-0.105, 2.388, 13.992], [3.601, 4.877, 21.373], [3.645, 6.289, 17.612], [0.005, 6.284, 17.229], [0.034, 0.993, 17.517], [3.663, 7.756, 16.21], [8.85, 4.926, 19.415], [5.348, 2.398, 19.616], [7.098, 3.513, 19.898], [1.85, 7.652, 19.62], [3.351, 3.741, 17.674], [3.639, 2.39, 16.194], [1.849, 0.928, 21.01], [7.065, 9.023, 17.732], [0.1, 7.318, 21.431], [5.629, 4.916, 14.409], [8.817, 10.088, 14.457], [8.276, 6.777, 12.392], [8.998, 8.868, 16.066], [5.24, 3.756, 12.048], [7.404, 8.306, 12.548], [9.416, 6.346, 13.706], [2.028, 6.576, 15.751], [1.895, 1.432, 15.876]]}, "run_times": ["melt and quench of 2 cells with the learned potential PET-MAD, 64 runs (153 atoms): 1,897 to 5,195 s each on 4 vCPUs (AMD EPYC, Intel Xeon).", "r²SCAN relaxation, 127 runs (153 atoms): 91 to 842 s each on 16 vCPUs (AMD EPYC, Intel Xeon).", "HSE06 single point, 4 runs (153 atoms): 380 to 517 s each on 16 vCPUs (AMD EPYC)."]}